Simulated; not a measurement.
{"material": "Mo on O-terminated diamond(111)", "family": "contacts to diamond", "design": {"semiconductor": "diamond", "face": "(111)", "contact": "Mo", "termination": "O"}, "name": "Mo on O-terminated diamond(111)", "semiconductor": "diamond", "semiconductor_face": "(111)", "contact": "Mo", "contact_structure": "bcc", "contact_space_group": "Im-3m", "spin": "none, so any magnetic order is left out", "terminating_element": "O", "segregated_element": null, "method": "Periodic cells of alternating semiconductor and contact, each with two interfaces and its own orientation of the contact, which takes the strain. The learned potential PET-MAD chose each cell's endings and arrangement. Our DFT code then relaxed all but the semiconductor's middle in r²SCAN (PAW, 480 eV). A barrier joins r²SCAN's Fermi level to the bulk's HSE06 band edges through the electrostatic potential in that middle, with spin–orbit coupling in the valence edge. It and the interface energy are means of the cell's two interfaces. The interface energy is against the bulk semiconductor and the strained contact, whose strain energy is the learned potential's, at the chemical potentials given, which are in the middle of any range that is left free, and against the pure element for any added atoms. That with no reservoir has each cell at the potentials that favour it least, of those that the two crystals allow. A relaxation has settled once its forces are under 0.12 eV/Å and the next step promises under 0.03 eV, or once they are under 0.35 eV/Å and two steps have gained under 0.03 eV.", "check_against_measurements": {"summary": "This method failed its comparison with measurements on such contacts. Against published hole barriers of 38 contacts on bare or terminated diamond, it was 0.62 eV off (root mean square), and 0.31 eV too high on average. The difference between two contacts or terminations was 0.66 eV off, which ties with the 0.67 eV of predicting none. Compounds and interface energies are unchecked. That comparison came before terminated faces were made to keep their order, and a rerun of most of those cases was no better. The calculated gap is 5.30 eV, against a measured 5.47 (as quoted by Baumann and Nemanich, Journal of Applied Physics 83, 2072, 1998). So these values are this method's, and aren't known to be a real contact's.", "properties": {}}, "notes": ["the interface energy includes the added atoms' binding, against their own gas or crystal, so it can be negative", "every interface is clean and at 0 K; the search lets the outer 3 to 4 Å of each crystal mix, which for a reactive metal can take up most or all of the contact, as that may be only 11 Å thick", "the search is short and can miss the lowest arrangement, and the barriers have no image lowering or band bending", "the k-mesh is shifted to leave out the zone's centre, so states at a band's very edge aren't sampled; a negative barrier means that the Fermi level lies in the band, and its size is rough", "VASP supplied the band edges' small steps from the k-mesh to the true extrema, and the spin–orbit shift", "each face has one terminating atom for each of its outer atoms, and the search favoured arrangements that keep that layer on it under the contact"], "electron_barrier_eV": 2.88, "hole_barrier_eV": 2.42, "hse06_band_gap_eV": 5.3, "interface_energy_J_per_m2": -3.86, "interface_energy_with_no_reservoir_J_per_m2": -3.86, "values_are": "means over the cells", "cells_without_a_result": 0, "barrier_standard_error_eV": 0.37, "barrier_standard_error_is": "from the 0.52 eV by which such a contact's cells usually scatter", "chemical_potentials_against_the_elements_eV": {"C": 0.0, "Mo": 0.0}, "cells": [{"contact_face": "(110)", "contact_strains_percent": [-0.1, -2.1], "area_angstrom2": 54.9, "formula": "C220Mo48O20", "electron_barrier_eV": 2.82, "hole_barrier_eV": 2.48, "interface_energy_J_per_m2": -3.85, "k_mesh": [6, 2, 1], "largest_force_eV_per_angstrom": 0.345, "relaxation_settled": true, "thickest_mixed_layer_angstrom": 0.0, "contact_atoms": 48, "contact_atoms_over_3.6_angstrom_from_the_semiconductors": 32, "structure_from_the_learned_potential": {"lattice_angstrom": [[0.0, 4.361, 0.0], [-12.589, 0.0, 0.0], [-2.229, -0.718, 38.117]], "species": ["Mo", "Mo", "Mo", "Mo", "Mo", "Mo", "Mo", "Mo", "Mo", "Mo", "Mo", "Mo", "Mo", "Mo", "Mo", "Mo", "O", "O", "O", "O", "O", "O", "O", "O", "O", "O", "C", "C", "C", "C", "C", "C", "C", "C", "C", "C", "C", "C", "C", "C", "C", "C", "C", "C", "C", "C", "C", "C", "C", "C", "C", "C", "C", "C", "C", "C", "C", "C", "C", "C", "C", "C", "C", "C", "C", "C", "C", "C", "C", "C", "C", "C", "C", "C", "C", "C", "C", "C", "C", "C", "C", "C", "C", "C", "C", "C", "C", "C", "C", "C", "C", "C", "C", "C", "C", "C", "C", "C", "C", "C", "C", "C", "C", "C", "C", "C", "C", "C", "C", "C", "C", "C", "C", "C", "C", "C", "C", "C", "C", "C", "C", "C", "C", "C", "C", "C", "C", "C", "C", "C", "C", "C", "C", "C", "C", "C", "C", "C", "C", "C", "C", "C", "C", "C", "C", "C", "C", "C", "C", "C", "C", "C", "C", "C", "C", "C", "C", "C", "C", "C", "C", "C", "C", "C", "C", "C", "C", "C", "C", "C", "C", "C", "C", "C", "C", "C", "C", "C", "C", "C", "C", "C", "C", "C", "C", "C", "C", "C", "C", "C", "C", "C", "C", "C", "C", "C", "C", "C", "C", "C", "C", "C", "C", "C", "C", "C", "C", "C", "C", "C", "C", "C", "C", "C", "C", "C", "C", "C", "C", "C", "C", "C", "C", "C", "C", "C", "C", "C", "C", "C", "C", "C", "C", "C", "C", "C", "C", "C", "C", "C", "C", "C", "C", "C", "C", "C", "O", "O", "O", "O", "O", "O", "O", "O", "O", "O", "Mo", "Mo", "Mo", "Mo", "Mo", "Mo", "Mo", "Mo", "Mo", "Mo", "Mo", "Mo", "Mo", "Mo", "Mo", "Mo", "Mo", "Mo", "Mo", "Mo", "Mo", "Mo", "Mo", "Mo", "Mo", "Mo", "Mo", "Mo", "Mo", "Mo", "Mo", "Mo"], "cartesian_positions_angstrom": [[-2.515, 0.99, -15.702], [-8.808, 1.199, -15.692], [-0.93, 3.193, -15.653], [-4.098, 3.19, -15.654], [-7.226, 3.356, -15.646], [-10.39, 3.359, -15.646], [-5.663, 1.091, -15.643], [-11.953, 1.096, -15.644], [-11.963, 3.272, -13.516], [-5.654, 3.27, -13.516], [-3.985, 0.959, -13.404], [-1.044, 0.957, -13.407], [-2.515, 3.131, -13.402], [-10.282, 1.226, -13.396], [-7.333, 1.226, -13.395], [-8.809, 3.416, -13.387], [-2.503, 0.177, -11.953], [-3.772, 2.315, -11.926], [-8.808, 2.015, -11.938], [-1.255, 2.307, -11.929], [-12.581, 0.049, -11.921], [-5.038, 0.045, -11.922], [-11.338, 2.138, -11.918], [-6.275, 2.138, -11.914], [-10.068, 4.239, -11.911], [-7.544, 4.238, -11.913], [0.004, 0.015, -10.529], [-3.769, 2.218, -10.526], [-2.511, 0.045, -10.529], [-1.26, 2.214, -10.532], [-11.322, 2.166, -10.528], [-5.031, 0.016, -10.531], [-6.292, 2.17, -10.523], [-10.056, 4.328, -10.513], [-7.557, 4.333, -10.515], [-8.806, 2.137, -10.513], [-2.511, 2.939, -10.022], [-3.772, 0.752, -10.019], [-1.253, 0.754, -10.017], [-12.582, 2.916, -10.016], [-11.32, 0.718, -10.01], [-5.034, 2.922, -10.014], [-6.293, 0.718, -10.009], [-10.065, 2.884, -10.006], [-7.55, 2.89, -10.002], [-8.807, 0.702, -9.992], [-3.778, 0.744, -8.474], [-1.258, 0.748, -8.471], [-2.515, 2.931, -8.48], [-5.04, 2.918, -8.471], [-12.586, 2.914, -8.472], [-11.321, 0.719, -8.472], [-10.066, 2.896, -8.463], [-6.294, 0.722, -8.472], [-7.553, 2.893, -8.457], [-8.81, 0.714, -8.456], [-2.52, 1.475, -7.959], [-6.296, 3.637, -7.951], [-3.774, 3.646, -7.962], [-11.327, 3.631, -7.954], [-1.257, 3.65, -7.964], [-12.579, 1.457, -7.958], [-5.039, 1.461, -7.958], [-8.811, 3.626, -7.95], [-7.549, 1.442, -7.946], [-10.069, 1.446, -7.947], [-2.526, 1.461, -6.418], [-5.044, 1.454, -6.418], [-6.3, 3.633, -6.413], [-11.33, 3.633, -6.416], [-8.818, 3.632, -6.414], [-0.006, 1.458, -6.416], [-3.779, 3.64, -6.422], [-10.075, 1.449, -6.41], [-1.265, 3.644, -6.424], [-7.562, 1.451, -6.408], [-6.3, 2.18, -5.904], [-3.787, 2.186, -5.907], [-11.333, 2.181, -5.905], [-1.266, 2.189, -5.905], [-2.524, 0.006, -5.903], [-5.038, -0.001, -5.907], [-8.819, 2.183, -5.9], [-12.592, 0.002, -5.906], [-10.074, 4.36, -5.899], [-7.559, 4.358, -5.905], [-6.297, 2.182, -4.364], [-10.078, 4.362, -4.359], [-7.557, 4.361, -4.363], [-11.337, 2.184, -4.365], [-2.522, -0.001, -4.362], [-3.779, 2.181, -4.365], [-8.816, 2.183, -4.36], [-5.035, -0.003, -4.365], [-12.595, -0.0, -4.365], [-1.263, 2.179, -4.36], [-3.779, 0.728, -3.852], [-5.037, 2.906, -3.851], [-1.263, 0.725, -3.852], [-2.522, 2.907, -3.851], [-11.34, 0.73, -3.853], [-0.006, 2.91, -3.85], [-8.817, 0.729, -3.85], [-10.077, 2.908, -3.849], [-6.293, 0.727, -3.854], [-7.554, 2.907, -3.848], [-3.777, 0.727, -2.313], [-5.036, 2.907, -2.313], [-1.259, 0.727, -2.313], [-2.518, 2.907, -2.313], [-11.33, 0.727, -2.313], [0.0, 2.907, -2.313], [-8.812, 0.727, -2.313], [-10.071, 2.907, -2.313], [-6.294, 0.727, -2.313], [-7.553, 2.907, -2.313], [-2.518, 1.454, -1.799], [-3.777, 3.634, -1.799], [0.0, 1.454, -1.799], [-1.259, 3.634, -1.799], [-10.071, 1.454, -1.799], [-11.33, 3.634, -1.799], [-7.553, 1.454, -1.799], [-8.812, 3.634, -1.799], [-5.036, 1.454, -1.799], [-6.294, 3.634, -1.799], [-2.518, 1.454, -0.257], [-3.777, 3.634, -0.257], [0.0, 1.454, -0.257], [-1.259, 3.634, -0.257], [-10.071, 1.454, -0.257], [-11.33, 3.634, -0.257], [-7.553, 1.454, -0.257], [-8.812, 3.634, -0.257], [-5.036, 1.454, -0.257], [-6.294, 3.634, -0.257], [-1.259, 2.18, 0.257], [-2.518, 4.361, 0.257], [-11.33, 2.18, 0.257], [0.0, 4.361, 0.257], [-8.812, 2.18, 0.257], [-10.071, 4.361, 0.257], [-6.294, 2.18, 0.257], [-7.553, 4.361, 0.257], [-3.777, 2.18, 0.257], [-5.036, 4.361, 0.257], [-1.259, 2.18, 1.799], [-2.518, 4.361, 1.799], [-11.33, 2.18, 1.799], [0.0, 4.361, 1.799], [-8.812, 2.18, 1.799], [-10.071, 4.361, 1.799], [-6.294, 2.18, 1.799], [-7.553, 4.361, 1.799], [-3.777, 2.18, 1.799], [-5.036, 4.361, 1.799], [0.0, 2.907, 2.313], [-1.259, 0.727, 2.313], [-10.071, 2.907, 2.313], [-11.33, 0.727, 2.313], [-7.553, 2.907, 2.313], [-8.812, 0.727, 2.313], [-5.036, 2.907, 2.313], [-6.294, 0.727, 2.313], [-2.518, 2.907, 2.313], [-3.777, 0.727, 2.313], [-0.007, 2.907, 3.852], [-1.262, 0.727, 3.849], [-10.08, 2.91, 3.854], [-11.334, 0.726, 3.85], [-7.556, 2.92, 3.852], [-8.813, 0.734, 3.848], [-5.033, 2.911, 3.854], [-6.295, 0.732, 3.849], [-2.518, 2.909, 3.852], [-3.776, 0.728, 3.849], [-10.075, 1.454, 4.365], [-1.261, 3.637, 4.369], [-0.004, 1.452, 4.363], [-5.034, 1.455, 4.368], [-3.773, 3.638, 4.37], [-8.821, 3.641, 4.36], [-7.554, 1.463, 4.362], [-2.518, 1.454, 4.363], [-11.339, 3.635, 4.362], [-6.294, 3.641, 4.365], [-8.812, 3.642, 5.901], [-10.075, 1.455, 5.909], [-6.294, 3.642, 5.904], [-7.558, 1.457, 5.903], [-11.331, 3.637, 5.902], [-1.258, 3.626, 5.912], [-3.781, 3.641, 5.911], [-12.586, 1.451, 5.906], [-5.044, 1.457, 5.908], [-2.528, 1.451, 5.906], [-12.589, 4.356, 6.423], [-11.331, 2.184, 6.419], [-10.072, 0.0, 6.421], [-2.517, -0.002, 6.422], [-1.264, 2.167, 6.42], [-7.552, 0.006, 6.417], [-6.302, 2.19, 6.414], [-3.786, 2.186, 6.418], [-5.04, 0.006, 6.422], [-8.814, 2.188, 6.412], [-6.3, 2.193, 7.951], [-5.035, 0.007, 7.957], [-7.553, 0.014, 7.953], [-11.326, 2.175, 7.961], [-8.812, 2.185, 7.952], [-1.263, 2.172, 7.962], [-0.003, 4.348, 7.966], [-3.778, 2.185, 7.958], [-10.072, 0.004, 7.961], [-2.521, 4.354, 7.962], [-6.293, 0.742, 8.461], [-7.554, 2.926, 8.463], [-8.81, 0.734, 8.47], [-5.042, 2.918, 8.468], [-10.065, 2.91, 8.472], [-1.263, 0.713, 8.483], [-12.59, 2.887, 8.482], [-2.522, 2.9, 8.481], [-3.78, 0.733, 8.475], [-11.332, 0.717, 8.48], [-6.298, 0.761, 9.998], [-7.552, 2.936, 10.004], [-8.811, 0.739, 10.013], [-5.038, 2.934, 10.009], [-10.07, 2.904, 10.014], [-3.788, 0.74, 10.017], [-2.522, 2.898, 10.021], [-12.589, 2.882, 10.026], [-1.256, 0.705, 10.027], [-11.33, 0.706, 10.026], [-6.296, 3.684, 10.515], [-5.049, 1.492, 10.523], [-1.258, 3.601, 10.536], [-7.547, 1.495, 10.519], [-8.808, 3.647, 10.528], [-11.333, 3.601, 10.538], [-3.778, 3.649, 10.533], [-12.588, 1.414, 10.537], [-10.07, 1.448, 10.536], [-2.519, 1.439, 10.532], [-5.032, 1.584, 11.92], [-8.828, 3.677, 11.919], [-3.763, 3.691, 11.923], [-7.564, 1.587, 11.917], [-10.062, 1.408, 11.928], [-2.521, 1.416, 11.925], [-1.262, 3.51, 11.936], [-11.326, 3.511, 11.938], [-6.291, 3.81, 11.94], [-0.001, 1.29, 11.962], [-6.301, 2.409, 13.392], [-7.779, 0.242, 13.402], [-12.594, 2.693, 13.412], [-4.823, 0.24, 13.406], [-11.116, 0.505, 13.416], [-1.482, 0.502, 13.415], [-9.47, 2.564, 13.522], [-3.155, 2.55, 13.522], [-9.456, 0.381, 15.654], [-3.164, 0.371, 15.654], [-7.895, 2.473, 15.652], [-4.728, 2.468, 15.658], [-1.6, 2.637, 15.664], [-11.022, 2.642, 15.67], [-6.311, 0.266, 15.7], [-0.016, 0.481, 15.712], [-0.019, 2.609, 17.948], [-1.593, 0.408, 17.924], [-3.167, 2.545, 17.926], [-4.74, 0.328, 17.917], [-6.314, 2.5, 17.94], [-7.887, 0.341, 17.92], [-9.459, 2.565, 17.928], [-11.032, 0.421, 17.924], [-1.595, 2.565, 20.203], [-3.168, 0.342, 20.206], [-4.742, 2.503, 20.182], [-6.317, 0.329, 20.208], [-7.89, 2.545, 20.202], [-9.462, 0.407, 20.209], [-11.036, 2.608, 20.188], [-0.021, 0.42, 20.214]]}, "structure_relaxed_in_r2scan": {"lattice_angstrom": [[0.0, 4.361, 0.0], [-12.589, 0.0, 0.0], [-2.207, -0.708, 38.162]], "species": ["Mo", "Mo", "Mo", "Mo", "Mo", "Mo", "Mo", "Mo", "Mo", "Mo", "Mo", "Mo", "Mo", "Mo", "Mo", "Mo", "O", "O", "O", "O", "O", "O", "O", "O", "O", "O", "C", "C", "C", "C", "C", "C", "C", "C", "C", "C", "C", "C", "C", "C", "C", "C", "C", "C", "C", "C", "C", "C", "C", "C", "C", "C", "C", "C", "C", "C", "C", "C", "C", "C", "C", "C", "C", "C", "C", "C", "C", "C", "C", "C", "C", "C", "C", "C", "C", "C", "C", "C", "C", "C", "C", "C", "C", "C", "C", "C", "C", "C", "C", "C", "C", "C", "C", "C", "C", "C", "C", "C", "C", "C", "C", "C", "C", "C", "C", "C", "C", "C", "C", "C", "C", "C", "C", "C", "C", "C", "C", "C", "C", "C", "C", "C", "C", "C", "C", "C", "C", "C", "C", "C", "C", "C", "C", "C", "C", "C", "C", "C", "C", "C", "C", "C", "C", "C", "C", "C", "C", "C", "C", "C", "C", "C", "C", "C", "C", "C", "C", "C", "C", "C", "C", "C", "C", "C", "C", "C", "C", "C", "C", "C", "C", "C", "C", "C", "C", "C", "C", "C", "C", "C", "C", "C", "C", "C", "C", "C", "C", "C", "C", "C", "C", "C", "C", "C", "C", "C", "C", "C", "C", "C", "C", "C", "C", "C", "C", "C", "C", "C", "C", "C", "C", "C", "C", "C", "C", "C", "C", "C", "C", "C", "C", "C", "C", "C", "C", "C", "C", "C", "C", "C", "C", "C", "C", "C", "C", "C", "C", "C", "C", "C", "C", "C", "C", "C", "C", "C", "O", "O", "O", "O", "O", "O", "O", "O", "O", "O", "Mo", "Mo", "Mo", "Mo", "Mo", "Mo", "Mo", "Mo", "Mo", "Mo", "Mo", "Mo", "Mo", "Mo", "Mo", "Mo", "Mo", "Mo", "Mo", "Mo", "Mo", "Mo", "Mo", "Mo", "Mo", "Mo", "Mo", "Mo", "Mo", "Mo", "Mo", "Mo"], "cartesian_positions_angstrom": [[-2.521, 1.01, -15.748], [-8.816, 1.158, -15.739], [-0.935, 3.21, -15.682], [-4.104, 3.204, -15.675], [-7.229, 3.321, -15.678], [-10.399, 3.326, -15.668], [-5.668, 1.08, -15.685], [-11.961, 1.09, -15.683], [-11.961, 3.267, -13.532], [-5.67, 3.266, -13.535], [-3.977, 0.956, -13.428], [-1.049, 0.958, -13.434], [-2.517, 3.138, -13.429], [-10.267, 1.214, -13.419], [-7.345, 1.213, -13.427], [-8.81, 3.399, -13.412], [-2.522, 0.176, -11.955], [-3.779, 2.312, -11.938], [-8.814, 2.005, -11.935], [-1.254, 2.317, -11.939], [-12.588, 0.048, -11.929], [-5.036, 0.047, -11.931], [-11.339, 2.128, -11.923], [-6.281, 2.13, -11.927], [-10.078, 4.222, -11.917], [-7.539, 4.217, -11.922], [-0.002, 0.01, -10.544], [-3.772, 2.214, -10.549], [-2.52, 0.04, -10.541], [-1.265, 2.212, -10.551], [-11.334, 2.165, -10.54], [-5.039, 0.02, -10.545], [-6.295, 2.167, -10.546], [-10.064, 4.326, -10.531], [-7.558, 4.326, -10.536], [-8.812, 2.132, -10.529], [-2.518, 2.936, -10.031], [-3.776, 0.755, -10.033], [-1.262, 0.752, -10.034], [-12.591, 2.912, -10.024], [-11.326, 0.712, -10.022], [-5.039, 2.918, -10.028], [-6.305, 0.72, -10.025], [-10.066, 2.88, -10.018], [-7.559, 2.881, -10.024], [-8.81, 0.695, -10.012], [-3.772, 0.743, -8.486], [-1.258, 0.746, -8.485], [-2.514, 2.929, -8.487], [-5.034, 2.914, -8.481], [-12.589, 2.911, -8.482], [-11.323, 0.718, -8.477], [-10.066, 2.893, -8.473], [-6.295, 0.723, -8.484], [-7.553, 2.895, -8.48], [-8.81, 0.713, -8.474], [-2.516, 1.474, -7.974], [-6.296, 3.632, -7.965], [-3.773, 3.648, -7.973], [-11.329, 3.625, -7.961], [-1.256, 3.65, -7.972], [-12.583, 1.455, -7.968], [-5.035, 1.456, -7.968], [-8.809, 3.624, -7.959], [-7.552, 1.444, -7.961], [-10.068, 1.442, -7.958], [-2.511, 1.462, -6.434], [-5.034, 1.456, -6.426], [-6.289, 3.633, -6.425], [-11.32, 3.631, -6.421], [-8.806, 3.629, -6.42], [0.007, 1.451, -6.427], [-3.77, 3.639, -6.43], [-10.065, 1.451, -6.421], [-1.25, 3.641, -6.429], [-7.548, 1.451, -6.423], [-6.291, 2.182, -5.908], [-3.773, 2.181, -5.914], [-11.325, 2.178, -5.906], [-1.25, 2.185, -5.914], [-2.51, 0.007, -5.914], [-5.03, 0.001, -5.91], [-8.807, 2.177, -5.903], [-12.578, -0.002, -5.91], [-10.066, 4.359, -5.904], [-7.546, 4.359, -5.905], [-6.294, 2.179, -4.368], [-10.066, 4.363, -4.365], [-7.552, 4.359, -4.366], [-11.325, 2.181, -4.368], [-2.513, 0.001, -4.371], [-3.776, 2.179, -4.371], [-8.811, 2.183, -4.365], [-5.038, -0.002, -4.369], [-12.585, 0.0, -4.37], [-1.253, 2.184, -4.371], [-3.776, 0.723, -3.856], [-5.034, 2.904, -3.854], [-1.255, 0.729, -3.854], [-2.516, 2.905, -3.857], [-11.326, 0.729, -3.854], [0.007, 2.906, -3.855], [-8.807, 0.73, -3.854], [-10.069, 2.91, -3.855], [-6.296, 0.726, -3.854], [-7.551, 2.907, -3.854], [-3.777, 0.727, -2.313], [-5.036, 2.907, -2.313], [-1.259, 0.727, -2.313], [-2.518, 2.907, -2.313], [-11.33, 0.727, -2.313], [0.0, 2.907, -2.313], [-8.812, 0.727, -2.313], [-10.071, 2.907, -2.313], [-6.294, 0.727, -2.313], [-7.553, 2.907, -2.313], [-2.518, 1.454, -1.799], [-3.777, 3.634, -1.799], [0.0, 1.454, -1.799], [-1.259, 3.634, -1.799], [-10.071, 1.454, -1.799], [-11.33, 3.634, -1.799], [-7.553, 1.454, -1.799], [-8.812, 3.634, -1.799], [-5.036, 1.454, -1.799], [-6.294, 3.634, -1.799], [-2.518, 1.454, -0.257], [-3.777, 3.634, -0.257], [0.0, 1.454, -0.257], [-1.259, 3.634, -0.257], [-10.071, 1.454, -0.257], [-11.33, 3.634, -0.257], [-7.553, 1.454, -0.257], [-8.812, 3.634, -0.257], [-5.036, 1.454, -0.257], [-6.294, 3.634, -0.257], [-1.259, 2.18, 0.257], [-2.518, 4.361, 0.257], [-11.33, 2.18, 0.257], [0.0, 4.361, 0.257], [-8.812, 2.18, 0.257], [-10.071, 4.361, 0.257], [-6.294, 2.18, 0.257], [-7.553, 4.361, 0.257], [-3.777, 2.18, 0.257], [-5.036, 4.361, 0.257], [-1.259, 2.18, 1.799], [-2.518, 4.361, 1.799], [-11.33, 2.18, 1.799], [0.0, 4.361, 1.799], [-8.812, 2.18, 1.799], [-10.071, 4.361, 1.799], [-6.294, 2.18, 1.799], [-7.553, 4.361, 1.799], [-3.777, 2.18, 1.799], [-5.036, 4.361, 1.799], [0.0, 2.907, 2.313], [-1.259, 0.727, 2.313], [-10.071, 2.907, 2.313], [-11.33, 0.727, 2.313], [-7.553, 2.907, 2.313], [-8.812, 0.727, 2.313], [-5.036, 2.907, 2.313], [-6.294, 0.727, 2.313], [-2.518, 2.907, 2.313], [-3.777, 0.727, 2.313], [0.002, 2.91, 3.856], [-1.257, 0.726, 3.856], [-10.071, 2.906, 3.854], [-11.33, 0.726, 3.857], [-7.556, 2.907, 3.854], [-8.813, 0.725, 3.854], [-5.037, 2.909, 3.855], [-6.294, 0.727, 3.855], [-2.518, 2.909, 3.856], [-3.774, 0.728, 3.855], [-10.07, 1.452, 4.367], [-1.259, 3.633, 4.372], [0.0, 1.455, 4.372], [-5.035, 1.455, 4.368], [-3.778, 3.636, 4.367], [-8.814, 3.635, 4.368], [-7.555, 1.454, 4.362], [-2.516, 1.455, 4.37], [-11.327, 3.633, 4.371], [-6.298, 3.636, 4.366], [-8.813, 3.635, 5.906], [-10.074, 1.456, 5.908], [-6.294, 3.638, 5.904], [-7.556, 1.458, 5.901], [-11.324, 3.628, 5.91], [-1.255, 3.63, 5.913], [-3.776, 3.634, 5.905], [-12.59, 1.45, 5.915], [-5.035, 1.459, 5.908], [-2.518, 1.452, 5.911], [-12.581, 4.353, 6.426], [-11.332, 2.177, 6.428], [-10.07, 0.0, 6.421], [-2.517, -0.004, 6.424], [-1.261, 2.176, 6.428], [-7.554, 0.004, 6.42], [-6.296, 2.186, 6.42], [-3.775, 2.184, 6.422], [-5.034, 0.004, 6.419], [-8.815, 2.184, 6.425], [-6.294, 2.187, 7.958], [-5.037, 0.007, 7.958], [-7.553, 0.002, 7.959], [-11.329, 2.171, 7.967], [-8.814, 2.186, 7.964], [-1.262, 2.171, 7.968], [-0.005, 4.349, 7.969], [-3.78, 2.182, 7.963], [-10.068, 0.002, 7.963], [-2.519, 4.359, 7.967], [-6.296, 0.736, 8.47], [-7.552, 2.913, 8.476], [-8.806, 0.733, 8.476], [-5.039, 2.92, 8.478], [-10.073, 2.905, 8.48], [-1.262, 0.717, 8.481], [-12.59, 2.89, 8.481], [-2.52, 2.904, 8.48], [-3.78, 0.727, 8.478], [-11.333, 0.715, 8.48], [-6.295, 0.756, 10.01], [-7.549, 2.938, 10.02], [-8.808, 0.742, 10.018], [-5.044, 2.928, 10.02], [-10.069, 2.903, 10.025], [-3.79, 0.736, 10.02], [-2.524, 2.901, 10.027], [-12.595, 2.877, 10.028], [-1.263, 0.703, 10.029], [-11.333, 0.701, 10.029], [-6.293, 3.679, 10.526], [-5.045, 1.49, 10.536], [-1.258, 3.601, 10.544], [-7.548, 1.492, 10.531], [-8.816, 3.651, 10.539], [-11.339, 3.598, 10.539], [-3.782, 3.645, 10.537], [-12.591, 1.415, 10.54], [-10.074, 1.444, 10.543], [-2.525, 1.443, 10.542], [-5.03, 1.595, 11.919], [-8.827, 3.69, 11.921], [-3.774, 3.696, 11.92], [-7.571, 1.599, 11.919], [-10.071, 1.411, 11.928], [-2.522, 1.416, 11.926], [-1.269, 3.501, 11.934], [-11.332, 3.497, 11.929], [-6.291, 3.822, 11.933], [-0.005, 1.283, 11.951], [-6.302, 2.422, 13.406], [-7.77, 0.247, 13.423], [-12.598, 2.682, 13.424], [-4.846, 0.245, 13.416], [-11.139, 0.502, 13.418], [-1.477, 0.501, 13.428], [-9.45, 2.557, 13.529], [-3.163, 2.551, 13.529], [-9.45, 0.381, 15.678], [-3.157, 0.37, 15.677], [-7.892, 2.501, 15.671], [-4.723, 2.495, 15.666], [-1.598, 2.611, 15.675], [-11.017, 2.617, 15.671], [-6.303, 0.303, 15.732], [-0.008, 0.45, 15.739], [-0.011, 2.614, 17.984], [-1.584, 0.409, 17.952], [-3.158, 2.542, 17.957], [-4.73, 0.321, 17.924], [-6.306, 2.5, 17.978], [-7.879, 0.344, 17.949], [-9.451, 2.573, 17.96], [-11.024, 0.432, 17.928], [-1.584, 2.571, 20.196], [-3.158, 0.343, 20.201], [-4.731, 2.498, 20.169], [-6.307, 0.321, 20.225], [-7.881, 2.541, 20.193], [-9.452, 0.41, 20.204], [-11.025, 2.616, 20.175], [-0.011, 0.431, 20.231]]}}, {"contact_face": "(110)", "contact_strains_percent": [2.7, -2.1], "area_angstrom2": 49.4, "formula": "C180Mo42O18", "electron_barrier_eV": 2.94, "hole_barrier_eV": 2.36, "interface_energy_J_per_m2": -3.87, "k_mesh": [6, 2, 1], "largest_force_eV_per_angstrom": 0.271, "relaxation_settled": true, "thickest_mixed_layer_angstrom": 0.0, "contact_atoms": 42, "contact_atoms_over_3.6_angstrom_from_the_semiconductors": 28, "structure_from_the_learned_potential": {"lattice_angstrom": [[0.0, 4.361, 0.0], [-11.33, -2.18, 0.0], [0.442, -1.433, 35.936]], "species": ["Mo", "Mo", "Mo", "Mo", "Mo", "Mo", "Mo", "Mo", "Mo", "Mo", "Mo", "Mo", "Mo", "Mo", "O", "O", "O", "O", "O", "O", "O", "O", "O", "C", "C", "C", "C", "C", "C", "C", "C", "C", "C", "C", "C", "C", "C", "C", "C", "C", "C", "C", "C", "C", "C", "C", "C", "C", "C", "C", "C", "C", "C", "C", "C", "C", "C", "C", "C", "C", "C", "C", "C", "C", "C", "C", "C", "C", "C", "C", "C", "C", "C", "C", "C", "C", "C", "C", "C", "C", "C", "C", "C", "C", "C", "C", "C", "C", "C", "C", "C", "C", "C", "C", "C", "C", "C", "C", "C", "C", "C", "C", "C", "C", "C", "C", "C", "C", "C", "C", "C", "C", "C", "C", "C", "C", "C", "C", "C", "C", "C", "C", "C", "C", "C", "C", "C", "C", "C", "C", "C", "C", "C", "C", "C", "C", "C", "C", "C", "C", "C", "C", "C", "C", "C", "C", "C", "C", "C", "C", "C", "C", "C", "C", "C", "C", "C", "C", "C", "C", "C", "C", "C", "C", "C", "C", "C", "C", "C", "C", "C", "C", "C", "C", "C", "C", "C", "C", "C", "C", "C", "C", "C", "C", "C", "C", "C", "C", "C", "C", "C", "C", "C", "C", "C", "C", "C", "C", "C", "C", "C", "C", "C", "O", "O", "O", "O", "O", "O", "O", "O", "O", "Mo", "Mo", "Mo", "Mo", "Mo", "Mo", "Mo", "Mo", "Mo", "Mo", "Mo", "Mo", "Mo", "Mo", "Mo", "Mo", "Mo", "Mo", "Mo", "Mo", "Mo", "Mo", "Mo", "Mo", "Mo", "Mo", "Mo", "Mo"], "cartesian_positions_angstrom": [[-4.999, 3.376, -15.657], [-0.147, 1.01, -15.644], [-9.832, 1.013, -15.626], [-6.63, 1.173, -15.616], [-8.225, -1.094, -15.613], [-1.771, 3.245, -15.599], [-3.355, 1.169, -15.588], [-8.25, 1.078, -13.501], [-1.673, 1.023, -13.468], [-6.514, -0.954, -13.393], [-0.077, 3.132, -13.381], [-9.947, -1.231, -13.382], [-3.541, 3.412, -13.387], [-5.019, 1.236, -13.38], [-0.0, 0.158, -11.931], [-5.026, -0.163, -11.931], [-1.258, 2.27, -11.921], [-10.074, 0.138, -11.922], [-8.813, 2.248, -11.92], [-2.506, -0.014, -11.915], [-7.564, -0.034, -11.915], [-6.294, 2.057, -11.91], [-3.769, 2.065, -11.909], [-1.249, 2.203, -10.523], [-11.324, -2.14, -10.522], [-8.81, 2.192, -10.526], [-7.552, -0.007, -10.523], [-2.517, -0.003, -10.523], [-10.075, 0.032, -10.522], [-6.287, 2.152, -10.516], [-5.033, -0.04, -10.511], [-3.783, 2.158, -10.515], [-8.811, 0.735, -10.01], [0.006, 2.937, -10.01], [-10.064, -1.432, -10.013], [-1.259, 0.742, -10.011], [-7.547, 2.901, -10.009], [-6.29, 0.706, -10.003], [-2.516, 2.903, -10.008], [-3.777, 0.712, -10.003], [-5.036, 2.884, -9.992], [-8.805, 0.729, -8.467], [-10.065, -1.441, -8.467], [-7.547, 2.9, -8.465], [0.003, 2.926, -8.465], [-2.517, 2.901, -8.464], [-1.258, 0.738, -8.466], [-6.29, 0.717, -8.459], [-3.783, 0.715, -8.46], [-5.036, 2.897, -8.455], [-1.26, 3.642, -7.953], [-8.804, -0.725, -7.949], [-10.061, 1.461, -7.952], [0.004, 1.465, -7.953], [-7.549, 1.451, -7.945], [-2.52, 1.448, -7.95], [-6.294, -0.732, -7.943], [-3.774, 3.625, -7.945], [-5.034, 1.447, -7.943], [0.004, 1.458, -6.413], [-1.258, 3.638, -6.413], [-10.069, 1.461, -6.411], [-8.81, -0.727, -6.41], [-7.547, 1.452, -6.407], [-6.292, -0.727, -6.405], [-2.512, 1.454, -6.412], [-3.772, 3.629, -6.407], [-5.031, 1.451, -6.406], [0.001, 0.005, -5.902], [-10.068, 0.005, -5.903], [-5.03, -0.002, -5.898], [-8.807, 2.18, -5.901], [-7.552, -0.002, -5.9], [-1.254, 2.184, -5.899], [-6.29, 2.18, -5.896], [-2.515, -0.0, -5.9], [-3.77, 2.178, -5.898], [-11.328, -2.178, -4.362], [-5.037, -0.002, -4.361], [-7.55, 0.0, -4.364], [-10.066, 0.002, -4.364], [-6.291, 2.182, -4.36], [-3.776, 2.176, -4.361], [-2.515, 0.0, -4.364], [-8.808, 2.18, -4.364], [-1.256, 2.184, -4.361], [-5.031, 2.907, -3.849], [-2.518, 2.907, -3.853], [-3.775, 0.724, -3.85], [0.005, 2.909, -3.85], [-1.258, 0.728, -3.851], [-8.808, 0.727, -3.851], [-10.066, -1.453, -3.851], [-6.294, 0.729, -3.848], [-7.55, -1.452, -3.851], [-5.036, 2.907, -2.313], [-2.518, 2.907, -2.313], [-3.777, 0.727, -2.313], [0.0, 2.907, -2.313], [-1.259, 0.727, -2.313], [-8.812, 0.727, -2.313], [-10.071, -1.454, -2.313], [-6.294, 0.727, -2.313], [-7.553, -1.454, -2.313], [-3.777, -0.727, -1.799], [-1.259, 3.634, -1.799], [-2.518, 1.454, -1.799], [-10.071, 1.454, -1.799], [0.0, 1.454, -1.799], [-7.553, 1.454, -1.799], [-8.812, -0.727, -1.799], [-5.036, 1.454, -1.799], [-6.294, -0.727, -1.799], [-3.777, -0.727, -0.257], [-1.259, 3.634, -0.257], [-2.518, 1.454, -0.257], [-10.071, 1.454, -0.257], [0.0, 1.454, -0.257], [-7.553, 1.454, -0.257], [-8.812, -0.727, -0.257], [-5.036, 1.454, -0.257], [-6.294, -0.727, -0.257], [-2.518, 0.0, 0.257], [0.0, 4.361, 0.257], [-1.259, 2.18, 0.257], [-8.812, 2.18, 0.257], [-10.071, 0.0, 0.257], [-6.294, 2.18, 0.257], [-7.553, 0.0, 0.257], [-3.777, 2.18, 0.257], [-5.036, 0.0, 0.257], [-2.518, 0.0, 1.799], [0.0, 4.361, 1.799], [-1.259, 2.18, 1.799], [-8.812, 2.18, 1.799], [-10.071, 0.0, 1.799], [-6.294, 2.18, 1.799], [-7.553, 0.0, 1.799], [-3.777, 2.18, 1.799], [-5.036, 0.0, 1.799], [-1.259, 0.727, 2.313], [-10.071, -1.454, 2.313], [0.0, 2.907, 2.313], [-7.553, -1.454, 2.313], [-8.812, 0.727, 2.313], [-5.036, 2.907, 2.313], [-6.294, 0.727, 2.313], [-2.518, 2.907, 2.313], [-3.777, 0.727, 2.313], [-1.258, 0.726, 3.852], [-10.074, -1.454, 3.85], [0.001, 2.909, 3.851], [-7.551, -1.452, 3.848], [-8.811, 0.725, 3.85], [-5.037, 2.908, 3.849], [-6.294, 0.73, 3.847], [-2.52, 2.904, 3.852], [-3.778, 0.726, 3.85], [-6.294, -0.721, 4.36], [-7.553, 1.457, 4.359], [-3.778, -0.728, 4.364], [-10.068, 1.453, 4.366], [-5.036, 1.456, 4.363], [-8.813, -0.729, 4.361], [-11.33, -0.726, 4.369], [-2.518, 1.449, 4.367], [-1.26, 3.63, 4.368], [-6.293, -0.721, 5.894], [-7.555, 1.462, 5.893], [-5.035, 1.462, 5.9], [-8.807, -0.72, 5.897], [-3.782, 3.631, 5.903], [-10.066, 1.449, 5.906], [-2.519, 1.445, 5.908], [-11.33, -0.734, 5.91], [-1.259, 3.627, 5.909], [-6.296, 2.19, 6.408], [-8.808, 2.19, 6.414], [-7.548, 0.013, 6.41], [-1.261, 2.167, 6.424], [-5.039, 0.009, 6.413], [-10.066, -0.006, 6.421], [0.005, 4.349, 6.423], [-3.777, 2.179, 6.424], [-2.522, -0.012, 6.426], [-6.298, 2.207, 7.943], [-7.55, 0.022, 7.946], [-8.808, 2.189, 7.955], [-5.044, 0.013, 7.952], [-1.258, 2.155, 7.968], [-10.066, -0.008, 7.964], [-11.328, 2.157, 7.967], [-3.782, 2.177, 7.965], [-2.521, -0.018, 7.971], [-6.3, 0.769, 8.46], [-7.547, -1.417, 8.463], [-5.042, 2.929, 8.474], [-8.805, 0.741, 8.476], [-1.257, 0.686, 8.481], [-0.0, 2.874, 8.482], [-2.514, 2.877, 8.48], [-3.784, 0.721, 8.479], [-10.07, -1.464, 8.482], [-7.549, -1.31, 9.861], [-6.292, 0.885, 9.865], [-5.028, 2.997, 9.87], [-8.811, 0.792, 9.871], [-3.784, 0.713, 9.873], [-2.517, 2.797, 9.879], [-10.062, -1.49, 9.877], [-11.326, 0.608, 9.883], [-1.258, 0.566, 9.906], [-6.214, -0.494, 11.323], [-7.669, 1.687, 11.322], [-1.275, 1.969, 11.354], [-11.113, 1.965, 11.36], [-2.763, -0.217, 11.358], [-4.572, 1.782, 11.442], [-9.412, -0.35, 11.459], [-2.945, 1.913, 13.563], [-4.533, -0.367, 13.566], [-9.4, 1.833, 13.572], [-7.803, -0.427, 13.571], [-11.003, -0.262, 13.588], [-6.146, 1.75, 13.588], [-1.302, 4.12, 13.629], [-6.161, -0.364, 15.823], [-7.784, 1.81, 15.817], [-9.398, -0.348, 15.821], [-11.02, 1.866, 15.821], [-1.312, 1.882, 15.843], [-2.927, -0.303, 15.819], [-4.55, 1.845, 15.816], [-7.789, -0.348, 18.074], [-9.403, 1.812, 18.075], [-11.031, -0.362, 18.072], [-1.312, 4.026, 18.09], [-2.936, 1.877, 18.089], [-4.548, -0.298, 18.064], [-6.167, 1.866, 18.081]]}, "structure_relaxed_in_r2scan": {"lattice_angstrom": [[0.0, 4.361, 0.0], [-11.33, -2.18, 0.0], [0.51, -1.43, 35.985]], "species": ["Mo", "Mo", "Mo", "Mo", "Mo", "Mo", "Mo", "Mo", "Mo", "Mo", "Mo", "Mo", "Mo", "Mo", "O", "O", "O", "O", "O", "O", "O", "O", "O", "C", "C", "C", "C", "C", "C", "C", "C", "C", "C", "C", "C", "C", "C", "C", "C", "C", "C", "C", "C", "C", "C", "C", "C", "C", "C", "C", "C", "C", "C", "C", "C", "C", "C", "C", "C", "C", "C", "C", "C", "C", "C", "C", "C", "C", "C", "C", "C", "C", "C", "C", "C", "C", "C", "C", "C", "C", "C", "C", "C", "C", "C", "C", "C", "C", "C", "C", "C", "C", "C", "C", "C", "C", "C", "C", "C", "C", "C", "C", "C", "C", "C", "C", "C", "C", "C", "C", "C", "C", "C", "C", "C", "C", "C", "C", "C", "C", "C", "C", "C", "C", "C", "C", "C", "C", "C", "C", "C", "C", "C", "C", "C", "C", "C", "C", "C", "C", "C", "C", "C", "C", "C", "C", "C", "C", "C", "C", "C", "C", "C", "C", "C", "C", "C", "C", "C", "C", "C", "C", "C", "C", "C", "C", "C", "C", "C", "C", "C", "C", "C", "C", "C", "C", "C", "C", "C", "C", "C", "C", "C", "C", "C", "C", "C", "C", "C", "C", "C", "C", "C", "C", "C", "C", "C", "C", "C", "C", "C", "C", "C", "O", "O", "O", "O", "O", "O", "O", "O", "O", "Mo", "Mo", "Mo", "Mo", "Mo", "Mo", "Mo", "Mo", "Mo", "Mo", "Mo", "Mo", "Mo", "Mo", "Mo", "Mo", "Mo", "Mo", "Mo", "Mo", "Mo", "Mo", "Mo", "Mo", "Mo", "Mo", "Mo", "Mo"], "cartesian_positions_angstrom": [[-5.021, 3.344, -15.71], [-0.181, 1.04, -15.666], [-9.862, 1.035, -15.666], [-6.657, 1.142, -15.645], [-8.258, -1.102, -15.654], [-1.786, 3.265, -15.642], [-3.386, 1.149, -15.641], [-8.277, 1.071, -13.534], [-1.764, 1.062, -13.521], [-6.484, -0.957, -13.421], [-0.085, 3.136, -13.404], [-9.966, -1.228, -13.408], [-3.556, 3.397, -13.434], [-5.036, 1.234, -13.401], [0.006, 0.149, -11.935], [-5.035, -0.162, -11.929], [-1.264, 2.266, -11.942], [-10.072, 0.147, -11.937], [-8.806, 2.258, -11.941], [-2.5, -0.03, -11.932], [-7.57, -0.037, -11.934], [-6.303, 2.053, -11.919], [-3.768, 2.061, -11.92], [-1.259, 2.197, -10.553], [-11.32, -2.15, -10.538], [-8.809, 2.197, -10.553], [-7.554, -0.008, -10.548], [-2.516, -0.002, -10.547], [-10.075, 0.033, -10.542], [-6.291, 2.153, -10.532], [-5.035, -0.039, -10.521], [-3.782, 2.159, -10.532], [-8.808, 0.738, -10.032], [-0.002, 2.924, -10.029], [-10.066, -1.433, -10.032], [-1.257, 0.738, -10.03], [-7.55, 2.904, -10.025], [-6.292, 0.709, -10.021], [-2.519, 2.907, -10.028], [-3.78, 0.714, -10.019], [-5.039, 2.883, -10.005], [-8.809, 0.726, -8.487], [-10.07, -1.448, -8.488], [-7.55, 2.908, -8.482], [-0.002, 2.915, -8.485], [-2.525, 2.898, -8.484], [-1.262, 0.726, -8.484], [-6.297, 0.721, -8.48], [-3.78, 0.717, -8.476], [-5.037, 2.897, -8.468], [-1.264, 3.631, -7.97], [-8.814, -0.728, -7.967], [-10.069, 1.456, -7.971], [-0.0, 1.457, -7.973], [-7.556, 1.454, -7.967], [-2.519, 1.446, -7.963], [-6.295, -0.729, -7.961], [-3.777, 3.627, -7.959], [-5.038, 1.445, -7.961], [-0.004, 1.458, -6.429], [-1.259, 3.636, -6.428], [-10.076, 1.455, -6.428], [-8.814, -0.726, -6.424], [-7.556, 1.454, -6.424], [-6.298, -0.727, -6.421], [-2.518, 1.449, -6.421], [-3.778, 3.63, -6.42], [-5.037, 1.452, -6.421], [-0.002, 0.004, -5.914], [-10.074, 0.001, -5.914], [-5.037, -0.001, -5.91], [-8.817, 2.18, -5.913], [-7.558, 0.001, -5.909], [-1.261, 2.182, -5.913], [-6.297, 2.18, -5.91], [-2.518, -0.005, -5.91], [-3.777, 2.177, -5.908], [-11.332, -2.175, -4.372], [-5.033, 0.0, -4.369], [-7.556, 0.004, -4.367], [-10.076, 0.002, -4.371], [-6.296, 2.182, -4.368], [-3.775, 2.18, -4.367], [-2.515, -0.0, -4.369], [-8.816, 2.184, -4.371], [-1.257, 2.184, -4.371], [-5.035, 2.908, -3.854], [-2.517, 2.908, -3.854], [-3.774, 0.726, -3.853], [-0.002, 2.913, -3.855], [-1.26, 0.732, -3.854], [-8.818, 0.73, -3.855], [-10.074, -1.451, -3.854], [-6.293, 0.727, -3.854], [-7.556, -1.452, -3.855], [-5.036, 2.907, -2.313], [-2.518, 2.907, -2.313], [-3.777, 0.727, -2.313], [0.0, 2.907, -2.313], [-1.259, 0.727, -2.313], [-8.812, 0.727, -2.313], [-10.071, -1.454, -2.313], [-6.294, 0.727, -2.313], [-7.553, -1.454, -2.313], [-3.777, -0.727, -1.799], [-1.259, 3.634, -1.799], [-2.518, 1.454, -1.799], [-10.071, 1.454, -1.799], [0.0, 1.454, -1.799], [-7.553, 1.454, -1.799], [-8.812, -0.727, -1.799], [-5.036, 1.454, -1.799], [-6.294, -0.727, -1.799], [-3.777, -0.727, -0.257], [-1.259, 3.634, -0.257], [-2.518, 1.454, -0.257], [-10.071, 1.454, -0.257], [0.0, 1.454, -0.257], [-7.553, 1.454, -0.257], [-8.812, -0.727, -0.257], [-5.036, 1.454, -0.257], [-6.294, -0.727, -0.257], [-2.518, 0.0, 0.257], [0.0, 4.361, 0.257], [-1.259, 2.18, 0.257], [-8.812, 2.18, 0.257], [-10.071, 0.0, 0.257], [-6.294, 2.18, 0.257], [-7.553, 0.0, 0.257], [-3.777, 2.18, 0.257], [-5.036, 0.0, 0.257], [-2.518, 0.0, 1.799], [0.0, 4.361, 1.799], [-1.259, 2.18, 1.799], [-8.812, 2.18, 1.799], [-10.071, 0.0, 1.799], [-6.294, 2.18, 1.799], [-7.553, 0.0, 1.799], [-3.777, 2.18, 1.799], [-5.036, 0.0, 1.799], [-1.259, 0.727, 2.313], [-10.071, -1.454, 2.313], [0.0, 2.907, 2.313], [-7.553, -1.454, 2.313], [-8.812, 0.727, 2.313], [-5.036, 2.907, 2.313], [-6.294, 0.727, 2.313], [-2.518, 2.907, 2.313], [-3.777, 0.727, 2.313], [-1.259, 0.729, 3.857], [-10.072, -1.452, 3.854], [0.002, 2.91, 3.856], [-7.555, -1.451, 3.851], [-8.812, 0.731, 3.853], [-5.033, 2.91, 3.852], [-6.292, 0.728, 3.852], [-2.517, 2.906, 3.856], [-3.779, 0.729, 3.855], [-6.294, -0.725, 4.364], [-7.551, 1.458, 4.364], [-3.775, -0.725, 4.37], [-10.07, 1.456, 4.372], [-5.036, 1.458, 4.369], [-8.814, -0.722, 4.366], [-11.33, -0.726, 4.371], [-2.52, 1.452, 4.37], [-1.258, 3.634, 4.368], [-6.297, -0.716, 5.901], [-7.548, 1.461, 5.903], [-5.036, 1.454, 5.91], [-8.812, -0.724, 5.906], [-3.775, 3.634, 5.914], [-10.07, 1.457, 5.916], [-2.52, 1.449, 5.915], [-11.328, -0.726, 5.916], [-1.258, 3.63, 5.914], [-6.292, 2.195, 6.414], [-8.805, 2.185, 6.422], [-7.556, 0.01, 6.417], [-1.262, 2.172, 6.428], [-5.038, 0.002, 6.423], [-10.066, 0.001, 6.427], [0.0, 4.358, 6.431], [-3.781, 2.179, 6.428], [-2.518, -0.006, 6.431], [-6.29, 2.205, 7.95], [-7.553, 0.018, 7.953], [-8.807, 2.187, 7.964], [-5.042, 0.016, 7.964], [-1.258, 2.152, 7.974], [-10.07, -0.003, 7.972], [-11.324, 2.164, 7.979], [-3.779, 2.177, 7.973], [-2.522, -0.02, 7.979], [-6.306, 0.765, 8.469], [-7.546, -1.424, 8.468], [-5.034, 2.929, 8.486], [-8.811, 0.741, 8.487], [-1.26, 0.688, 8.486], [-0.006, 2.88, 8.49], [-2.513, 2.878, 8.492], [-3.78, 0.722, 8.495], [-10.064, -1.459, 8.495], [-7.551, -1.3, 9.858], [-6.296, 0.884, 9.858], [-5.025, 2.993, 9.873], [-8.822, 0.812, 9.873], [-3.785, 0.704, 9.882], [-2.523, 2.792, 9.885], [-10.058, -1.48, 9.883], [-11.325, 0.609, 9.884], [-1.261, 0.568, 9.899], [-6.209, -0.486, 11.333], [-7.645, 1.693, 11.334], [-1.26, 1.974, 11.359], [-11.11, 1.962, 11.381], [-2.75, -0.223, 11.39], [-4.516, 1.813, 11.473], [-9.333, -0.367, 11.475], [-2.896, 1.904, 13.598], [-4.495, -0.342, 13.589], [-9.359, 1.826, 13.59], [-7.756, -0.396, 13.603], [-10.964, -0.288, 13.592], [-6.105, 1.791, 13.602], [-1.262, 4.097, 13.659], [-6.127, -0.352, 15.839], [-7.734, 1.812, 15.842], [-9.352, -0.35, 15.843], [-10.983, 1.87, 15.835], [-1.263, 1.884, 15.874], [-2.888, -0.295, 15.848], [-4.509, 1.858, 15.834], [-7.753, -0.35, 18.081], [-9.372, 1.811, 18.08], [-10.978, -0.356, 18.083], [-1.269, 4.034, 18.102], [-2.894, 1.887, 18.089], [-4.516, -0.296, 18.06], [-6.126, 1.866, 18.09]]}}], "run_times": ["structure search with the learned potential PET-MAD, 5 runs (144 to 288 atoms): 811 to 1,817 s each on 16 vCPUs (AMD EPYC, Intel Xeon).", "r²SCAN relaxation in our DFT code, 2 runs (240 to 288 atoms): 453 to 571 s each on 16 vCPUs (AMD EPYC).", "r²SCAN single point in our DFT code, 2 runs (240 to 288 atoms): 1,097 to 1,487 s each on 16 vCPUs (AMD EPYC, Intel Xeon)."]}